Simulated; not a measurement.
{"formula": "Y2RhIrB2N2", "space_group": "P-4m2", "property": "Bader charges", "method": {"name": "r²SCAN, with Bader's analysis of the density", "program": "our DFT code", "known_error": "In our tests on over 100 crystals, our DFT code's and VASP's mean charges of an element differed by 0.01 e in the median, and by about 0.3 e at most, in perchlorates, where our DFT code's match a calculation with all the electrons."}, "notes": ["A Bader charge is not an oxidation state: in a salt it's usually smaller, and in an alloy it also counts how the atoms share the space.", "Our own script averages the atoms' charges, and gives any maximum of the density on a bond between two like atoms of a non-metal or metalloid to those atoms.", "Electrons between the atoms, as in an electride, count as an atom's unless the density has a maximum there.", "The values leave out spin–orbit coupling."], "structure": {"cell": {"a": 3.708, "c": 7.442}, "sites": [["Y", "2g", 0, 0.5, 0.3373], ["Rh", "1a", 0, 0, 0], ["Ir", "1b", 0.5, 0.5, 0], ["B", "2g", 0, 0.5, 0.8445], ["N", "2g", 0, 0.5, 0.6436]], "relaxed_in": "r²SCAN", "starting_structure": "a calculated one from the Open Quantum Materials Database"}, "values": {"mean_charges_e": {"Y": 1.97, "Rh": -0.49, "Ir": -0.84, "B": 0.79, "N": -2.1}, "mean_basin_volumes_Å3": {"Y": 13.5, "Rh": 15.5, "Ir": 18.0, "B": 5.2, "N": 15.7}}, "ground_state": {"method": "r²SCAN", "program": "our DFT code", "energy_above_hull_meV_per_atom": 0, "magnetic_order": "none"}, "run_times": {"this_property": ["Our DFT code, r²SCAN single point with Bader charges (8 atoms, 968 k-points): 30 s on 4 vCPUs (AMD EPYC)."]}}